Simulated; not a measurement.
{"formula": "Na3VO4·3H2O", "space_group": "R3", "property": "Pockels effect", "method": {"name": "r²SCAN perturbation theory for χ⁽²⁾, the Raman tensors, the Born charges and the vibrations at Γ, in a clamped cell at 0 K and at low optical frequency", "program": "The DFT code, with our own scripts for combining those by Veithen, Gonze and Ghosez's formula", "known_error": "In our tests on ten bulk crystals with gaps over 1.5 eV in r²SCAN, a main entry was typically 16% from the measured one and 0.6 to 1.3 times it, but three or four times off against films of AlN and GaN, and other entries were rougher."}, "notes": ["r is in Voigt's notation, with x along a and z along c. Symmetry gives the entries that aren't listed, and all change sign in the inverted crystal.", "Each largest value is over all polarisations of the light and directions of the field. The field's sense, which isn't given, is the one that makes r positive, and its parts' signs follow that.", "A field E changes the refractive index n by −n³rE/2.", "The groups that contain hydrogen are held in one orientation here. In a real crystal such groups often turn or are disordered, which can average their share of the effect away.", "The remaining notes are on the crystal's structure and ground state.", "In a chromate or an alkali metal's vanadate, the gap in r²SCAN can be too wide, as four were by 15 to 23% in our tests."], "values": {"largest_r_pm_per_V": 3.27, "largest_n3r_pm_per_V": 13.8, "largest_n3r_over_the_permittivity_along_the_field_pm_per_V": 2.09, "of_the_largest_r": {"light_polarised": "at θ = 81° from z and φ = 54° from x", "field": "at θ = 87° from z and φ = 11° from x", "electrons_part_pm_per_V": 1.17, "ions_part_pm_per_V": 2.1, "clamped_permittivity_along_the_field": 6.59, "vibrations_that_give_most": [{"frequency_cm-1": 153, "part_pm_per_V": 0.95, "kinetic_energy": "44% on O, 42% on Na and 13% on V"}]}, "r_pm_per_V": {"r22": -2.76, "r33": -2.5, "r11": -1.55, "r51": 0.42, "r41": 0.38, "r13": 0.27}, "electrons_parts_pm_per_V": {"r22": -1.05, "r33": -0.86, "r11": -0.25, "r51": 0.55, "r41": 0.0, "r13": 0.57}, "ions_parts_pm_per_V": {"r22": -1.71, "r33": -1.63, "r11": -1.29, "r51": -0.13, "r41": 0.38, "r13": -0.3}, "refractive_indices_for_light_polarised": {"across c": 1.616, "along c": 1.647}}, "structure": {"cell": {"a": 8.438, "c": 7.711}, "sites": [["Na", "9b", 0.0188, 0.2317, 0], ["V", "3a", 0, 0, 0.5888], ["O", "3a", 0, 0, 0.8089], ["O", "9b", 0.0831, 0.2171, 0.5048], ["O", "9b", 0.1243, 0.6891, 0.8624], ["H", "9b", 0.0145, 0.6748, 0.1863], ["H", "9b", 0.0371, 0.8336, 0.3049]], "relaxed_in": "r²SCAN", "starting_structure": "a calculated one from the Materials Project"}, "ground_state": {"method": "r²SCAN", "program": "dft", "energy_above_hull_meV_per_atom": 0, "magnetic_order": "none"}, "notes_on_the_results": {"notes": ["The electrons' response keeps r²SCAN's own gap, which is about 4.5 eV on its k-mesh, though a mesh can miss the band edges. The cell is clamped, as above its acoustic resonances, so the part that a piezoelectric strain adds is left out.", "The product n³r is largest for about the same light and field as r.", "The ratio of n³r to the clamped permittivity along the field is largest for about the same light and field as r."]}, "run_times": {"this_property": ["r²SCAN DFPT Raman tensors and χ⁽²⁾ with their ground state (17 atoms, 3×3×3 k-mesh, further k-points of its own for the field's response): 22 s on 16 vCPUs (AMD EPYC).", "r²SCAN DFPT Γ-point phonons, permittivity and Born charges with their ground state (17 atoms, 4×4×4 k-mesh, further k-points of its own for the field's response): 22 s on 16 vCPUs (AMD EPYC).", "Together these used 12 vCPU-minutes."]}}